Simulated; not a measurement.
{"material": "amorphous Nb₀.₉Ti₀.₁O₂.₄₅ on SiGe", "family": "amorphous insulators on silicon, germanium and other cubic channels", "design": {"channel": "SiGe", "host": "Nb", "guest": "Ti", "share": 0.1, "nitrogen": 0}, "what": "one cell of amorphous Nb₀.₉Ti₀.₁O₂.₄₅", "formula": "Nb26Ti3O71", "method": "Quenched from the melt with the learned potential PET-MAD, which also gave the vibrations, and relaxed with its cell in r²SCAN (our DFT code). The gap with vibrations is from one snapshot, so its difference from the gap at rest is noisy. A gap is at Γ. It passes over one filled level for every 20 anions, and up to as many empty ones that are spread over fewer than ten atoms. The number of empty levels that are passed over is 0 in r²SCAN, 0 in HSE06, and in dielectric-dependent PBE0 0 at rest and 1 in the snapshot. So those four gaps may not all end on the same level. With no empty level passed over in each, and the same filled ones, the gaps would be 3.52, 4.56, 5.18 and 4.67 eV. Our DFT code is version 0.2.0, and VASP is version 6.6.1, in our patched build r10. PET-MAD gives forces in two ways, as the gradient of its energy and by a quicker direct prediction, which needn't agree with it. This cell was quenched with the gradient, and the glasses in the method's own check against measurements with the direct forces. The optical permittivity is from r²SCAN in VASP.", "check_against_measurements": {"summary": "This method failed its check, against internal photoemission from one group on 12 channels and photoemission from seven groups on silicon. Between channels, a change in the insulator's conduction edge over the channel's valence edge was 0.68 eV off (root mean square), where 0.5 was allowed and predicting no change gives 0.70. A change of insulator was 0.69 eV off for electrons, against 0.64, and 0.87 for holes, against 0.92. Without silica, both were about twice as far off as predicting no change. Against internal photoemission, the conduction edges of insulators other than silica lay 0.5 eV too low on silicon, on average, and 0.5 eV too high on germanium. Barriers for holes were 0.7 eV too high on average, and Al₂O₃'s and HfO₂'s on silicon 0.9 to 2.3 eV too high. Nine of the alloy channels weren't compared, SiGe among them. The channel's gap, which the barrier for electrons subtracts, is unchecked, as are the density, the permittivity and the bonds.", "properties": {}}, "caveats": ["By our own rule, a cell is partly crystallised if its cations' strongest Bragg peak is over half a perfect crystal's. Glassy ones have 0.15 to 0.4 of it, and some lie between.", "The hybrid's gaps of these glasses can miss those of real films by about 2 eV either way. Silica's is 9.9 eV against a measured 8.9 (Afanas'ev and Stesmans, 2000)."], "quench_ps": 13.8, "partly_crystallised": false, "density_g_cm3": 3.809, "optical_permittivity_zz": 4.266, "gap_ev": {"r2scan": 3.518, "hse06": 4.561, "dielectric_dependent_pbe0": 5.183, "dielectric_dependent_pbe0_with_vibrations": 5.054}, "cations": {"Nb": {"anions_around": 5.385, "median_bond_angstrom": 1.943}, "Ti": {"anions_around": 5.0, "median_bond_angstrom": 1.894}}, "largest_force_left_ev_angstrom": 0.036, "structure_from_learned_potential": {"lattice_angstrom": [[11.828, 0.0, 0.0], [0.0, 11.828, 0.0], [0.0, 0.0, 11.828]], "sites_fractional": [["O", 0.8705, 0.9064, 0.1907], ["Nb", 0.1454, 0.0513, 0.7489], ["Nb", 0.4711, 0.0323, 0.7145], ["Nb", 0.7544, 0.2361, 0.1477], ["O", 0.2894, 0.1225, 0.4464], ["O", 0.9596, 0.6175, 0.0638], ["O", 0.5813, 0.9625, 0.3717], ["Nb", 0.1246, 0.1368, 0.458], ["Nb", 0.893, 0.7145, 0.9445], ["O", 0.1436, 0.2188, 0.7443], ["O", 0.9645, 0.4073, 0.7348], ["O", 0.2253, 0.4362, 0.7525], ["Nb", 0.4386, 0.837, 0.937], ["Nb", 0.6595, 0.2395, 0.4145], ["O", 0.1451, 0.4429, 0.5495], ["O", 0.3547, 0.726, 0.8509], ["O", 0.4574, 0.7314, 0.3706], ["O", 0.4446, 0.1455, 0.2557], ["Nb", 0.6837, 0.2142, 0.8735], ["O", 0.4818, 0.8946, 0.7856], ["Nb", 0.4767, 0.1008, 0.094], ["Nb", 0.7049, 0.5371, 0.4625], ["O", 0.143, 0.0827, 0.9187], ["O", 0.0999, 0.6314, 0.3039], ["O", 0.3242, 0.0715, 0.7296], ["O", 0.7563, 0.5189, 0.6428], ["O", 0.3206, 0.1541, 0.0755], ["O", 0.6583, 0.8131, 0.2291], ["O", 0.1376, 0.0399, 0.5902], ["Nb", 0.8074, 0.4705, 0.773], ["O", 0.4512, 0.4916, 0.3312], ["O", 0.6895, 0.5066, 0.8816], ["Ti", 0.6283, 0.7244, 0.0921], ["O", 0.5128, 0.2191, 0.4491], ["O", 0.7114, 0.974, 0.6677], ["O", 0.1337, 0.2465, 0.3218], ["O", 0.5646, 0.1375, 0.784], ["Nb", 0.1012, 0.5573, 0.4435], ["O", 0.7249, 0.3773, 0.4635], ["O", 0.7847, 0.0823, 0.1227], ["O", 0.7743, 0.7322, 0.0471], ["O", 0.8256, 0.8459, 0.8629], ["Nb", 0.7231, 0.9766, 0.2389], ["O", 0.982, 0.0356, 0.7605], ["O", 0.9103, 0.8554, 0.6443], ["O", 0.7378, 0.8196, 0.5097], ["Nb", 0.6831, 0.9657, 0.5051], ["O", 0.0549, 0.2467, 0.5454], ["O", 0.1729, 0.6558, 0.7846], ["Nb", 0.5449, 0.4654, 0.9504], ["O", 0.0429, 0.0378, 0.3715], ["O", 0.1786, 0.8968, 0.7868], ["O", 0.5553, 0.3291, 0.8838], ["O", 0.3768, 0.9398, 0.3152], ["O", 0.0291, 0.6594, 0.541], ["O", 0.6018, 0.5726, 0.0975], ["O", 0.4869, 0.4063, 0.0911], ["O", 0.9723, 0.833, 0.3952], ["O", 0.6492, 0.3382, 0.24], ["Nb", 0.4188, 0.5998, 0.4442], ["O", 0.2841, 0.8625, 0.9926], ["O", 0.6873, 0.1439, 0.2851], ["O", 0.0838, 0.2553, 0.0939], ["O", 0.888, 0.2905, 0.2165], ["O", 0.595, 0.1852, 0.0426], ["Nb", 0.1001, 0.3537, 0.6759], ["Nb", 0.4265, 0.0715, 0.3906], ["Nb", 0.0119, 0.9145, 0.2512], ["O", 0.4671, 0.789, 0.1246], ["O", 0.7557, 0.3106, 0.7744], ["Nb", 0.0433, 0.3424, 0.2402], ["O", 0.5661, 0.986, 0.1658], ["O", 0.0324, 0.7935, 0.939], ["Nb", 0.8408, 0.9624, 0.7636], ["O", 0.2621, 0.592, 0.4335], ["Nb", 0.1647, 0.1272, 0.0633], ["O", 0.8311, 0.6293, 0.46], ["O", 0.7736, 0.0842, 0.8573], ["Nb", 0.9043, 0.7668, 0.5153], ["O", 0.5648, 0.577, 0.5226], ["O", 0.1993, 0.6559, 0.0293], ["Nb", 0.3083, 0.5725, 0.7605], ["O", 0.7926, 0.9814, 0.3814], ["O", 0.4582, 0.997, 0.9754], ["O", 0.4259, 0.5232, 0.8672], ["O", 0.1124, 0.4648, 0.1629], ["O", 0.7203, 0.1345, 0.5108], ["O", 0.3697, 0.5951, 0.6214], ["Ti", 0.4948, 0.847, 0.2633], ["O", 0.8864, 0.6059, 0.8332], ["O", 0.5763, 0.7572, 0.9492], ["O", 0.5067, 0.0126, 0.5562], ["Nb", 0.1885, 0.7776, 0.8951], ["Ti", 0.5596, 0.4647, 0.2174], ["Nb", 0.0959, 0.6263, 0.139], ["O", 0.7684, 0.2914, 0.0011], ["O", 0.0797, 0.7955, 0.1833], ["O", 0.6666, 0.5491, 0.3127], ["O", 0.0131, 0.4406, 0.365], ["O", 0.1007, 0.0192, 0.1587]]}, "structure_after_r2scan": {"lattice_angstrom": [[11.669, 0.05, 0.505], [0.05, 12.042, -0.328], [0.505, -0.328, 11.494]], "sites_fractional": [["O", 0.8666, 0.8837, 0.1495], ["Nb", 0.1549, 0.054, 0.7284], ["Nb", 0.4885, 0.0272, 0.7209], ["Nb", 0.7611, 0.2265, 0.1302], ["O", 0.2955, 0.1552, 0.4361], ["O", 0.94, 0.6574, 0.0845], ["O", 0.603, 0.9722, 0.3618], ["Nb", 0.1265, 0.1502, 0.4378], ["Nb", 0.8748, 0.7397, 0.9662], ["O", 0.1363, 0.2145, 0.7374], ["O", 0.9566, 0.4127, 0.7529], ["O", 0.2057, 0.4235, 0.7765], ["Nb", 0.4264, 0.8327, 0.8957], ["Nb", 0.6791, 0.2406, 0.4033], ["O", 0.1419, 0.444, 0.5588], ["O", 0.3465, 0.7201, 0.8165], ["O", 0.4794, 0.7277, 0.4527], ["O", 0.4615, 0.1133, 0.2494], ["Nb", 0.6793, 0.234, 0.8618], ["O", 0.5002, 0.8739, 0.7462], ["Nb", 0.4895, 0.0761, 0.0762], ["Nb", 0.7201, 0.528, 0.4624], ["O", 0.1603, 0.0752, 0.9086], ["O", 0.1263, 0.6229, 0.2976], ["O", 0.3367, 0.0595, 0.7241], ["O", 0.7773, 0.5366, 0.6417], ["O", 0.3237, 0.1125, 0.0873], ["O", 0.6552, 0.8054, 0.2436], ["O", 0.1548, 0.0477, 0.5701], ["Nb", 0.8014, 0.4912, 0.7803], ["O", 0.4544, 0.4821, 0.3558], ["O", 0.6641, 0.5216, 0.8824], ["Ti", 0.5885, 0.7235, 0.1198], ["O", 0.53, 0.223, 0.4546], ["O", 0.7192, 0.9884, 0.6618], ["O", 0.13, 0.2429, 0.3023], ["O", 0.5662, 0.1492, 0.7807], ["Nb", 0.1142, 0.5557, 0.4435], ["O", 0.753, 0.3726, 0.453], ["O", 0.7986, 0.0778, 0.0924], ["O", 0.7273, 0.738, 0.0317], ["O", 0.819, 0.8769, 0.8868], ["Nb", 0.7284, 0.9668, 0.2104], ["O", 0.9902, 0.0277, 0.7562], ["O", 0.8966, 0.844, 0.6557], ["O", 0.7486, 0.8359, 0.4926], ["Nb", 0.7034, 0.983, 0.4961], ["O", 0.0463, 0.2475, 0.5445], ["O", 0.1539, 0.6461, 0.7849], ["Nb", 0.5224, 0.4733, 0.9684], ["O", 0.0446, 0.04, 0.3692], ["O", 0.1789, 0.8887, 0.7541], ["O", 0.5424, 0.3401, 0.8905], ["O", 0.3891, 0.9369, 0.3869], ["O", 0.0255, 0.655, 0.5395], ["O", 0.5846, 0.5708, 0.1148], ["O", 0.4801, 0.4006, 0.1104], ["O", 0.9791, 0.8394, 0.4014], ["O", 0.6528, 0.3266, 0.2421], ["Nb", 0.4255, 0.5867, 0.4849], ["O", 0.2775, 0.8716, 0.9675], ["O", 0.6959, 0.1354, 0.2691], ["O", 0.112, 0.2593, 0.0788], ["O", 0.8911, 0.2863, 0.2045], ["O", 0.5972, 0.1785, 0.0329], ["Nb", 0.0912, 0.3527, 0.6804], ["Nb", 0.4364, 0.0838, 0.4028], ["Nb", 0.9892, 0.9221, 0.2514], ["O", 0.4506, 0.761, 0.2172], ["O", 0.7459, 0.3343, 0.7624], ["Nb", 0.0405, 0.3452, 0.222], ["O", 0.5884, 0.9642, 0.1224], ["O", 0.0259, 0.814, 0.9377], ["Nb", 0.8428, 0.9701, 0.7688], ["O", 0.2708, 0.6011, 0.4563], ["Nb", 0.1683, 0.1155, 0.0595], ["O", 0.8326, 0.6356, 0.4428], ["O", 0.7788, 0.1102, 0.8424], ["Nb", 0.903, 0.7644, 0.5129], ["O", 0.5773, 0.5502, 0.5419], ["O", 0.1893, 0.6572, 0.0152], ["Nb", 0.2869, 0.5555, 0.7875], ["O", 0.8208, 0.9782, 0.3437], ["O", 0.4701, 0.9947, 0.9315], ["O", 0.3911, 0.5247, 0.9062], ["O", 0.0727, 0.4736, 0.1383], ["O", 0.7501, 0.1405, 0.4918], ["O", 0.3701, 0.5475, 0.6439], ["Ti", 0.5046, 0.8297, 0.3385], ["O", 0.874, 0.6247, 0.8525], ["O", 0.5135, 0.7525, 0.985], ["O", 0.5305, 0.0272, 0.5566], ["Nb", 0.1729, 0.7891, 0.8691], ["Ti", 0.5615, 0.4556, 0.2311], ["Nb", 0.087, 0.6374, 0.1373], ["O", 0.7627, 0.3045, 0.9951], ["O", 0.0766, 0.8041, 0.1928], ["O", 0.6746, 0.537, 0.3144], ["O", 0.0292, 0.4388, 0.3623], ["O", 0.0668, 0.0237, 0.1458]]}, "run_times": ["r²SCAN and HSE06 on the channel's crystal in our DFT code (8 atoms): 40 s on 16 vCPUs (AMD EPYC).", "melt and quench of the insulator on the channel with PET-MAD, 10 runs (218 atoms): 491 to 1,138 s each on 16 vCPUs (AMD EPYC, Intel Xeon).", "r²SCAN relaxation of the stack in our DFT code, 10 runs (218 atoms): 275 to 552 s each on 16 vCPUs (AMD EPYC, Intel Xeon).", "melt, quench and vibrations of the glass with PET-MAD, on its energy's gradient, 6 runs (100 atoms): 3,524 to 3,792 s each on 4 vCPUs (AMD EPYC).", "r²SCAN relaxation of the glass in our DFT code, 6 runs (100 atoms): 214 to 524 s each on 16 vCPUs (AMD EPYC, Intel Xeon).", "levels of the glass in our DFT code, once with HSE06 and twice with dielectric-dependent PBE0, 6 runs (100 atoms): 259 to 1,019 s each on 16 vCPUs (AMD EPYC, Intel Xeon)."]}